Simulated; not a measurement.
{"formula": "C11H16N2O2SiW", "space_group": "P-1", "property": "relaxed structure and formation energy", "method": {"name": "r²SCAN+rVV10", "program": "dft", "known_error": "On molecular and organic crystals with hydrogen in our tests, none with a Hubbard U, it put 14 formation energies 0.1 eV per atom below their measured enthalpies, and made volumes 5% too small, on average. Its competing phases and elements may have used any of our builds. Put on one zero, their energies agreed within 0.13 meV per atom in nine of ten, but about one magnetic run in fifty ended in another state."}, "notes": ["DFT took every step of the relaxation. No distortion of lower symmetry was looked for, except any that an order of spins or orbitals brings, so the crystal may be unstable against one.", "The values with spin–orbit coupling rest on a further run, with no atom moved. All the others leave it out.", "The hull is built from a list of measured and predicted phases of these elements, in the same method. Most of those were relaxed by a learned potential and then loosely by DFT, which in a few left the potential's cell as it was.", "In our tests the cohesive energies of 22 transition metals missed by 0.4 eV per atom on average, and a compound carries its elements' errors in proportion.", "The formation energy leaves out zero-point energy, which matters with so much hydrogen.", "The cohesive energy is relative to free atoms, and not to free molecules.", "An organic compound can lie far above the hull and still keep, since its bonds change only over high barriers.", "The groups are judged by their atoms' distances, and leave out bonds to metals.", "A label such as N1 counts that element's sites, in the structure's order.", "Our list of phases has no other structure of this formula, so none was compared.", "In a crystal of molecules, the gap in r²SCAN+rVV10 was typically 35 to 45% narrower than by G₀W₀ in our tests."], "caution": "Some of these results are doubtful; see the notes after them.", "structure": {"cell": {"a": 6.224, "b": 10.512, "c": 10.741, "alpha": 103.82, "beta": 95.32, "gamma": 93.74}, "sites": [["N", "2i", 0.0326, 0.3276, 0.1859], ["N", "2i", 0.1687, 0.3707, 0.2757], ["H", "2i", 0.0724, 1.0006, 0.1452], ["H", "2i", 0.174, 0.4079, 0.9078], ["H", "2i", 0.2076, 0.752, 0.4633], ["H", "2i", 0.1779, 0.8709, 0.6066], ["H", "2i", 0.1933, 0.7054, 0.6102], ["H", "2i", 0.1635, 0.4389, 0.6875], ["H", "2i", 0.2323, 0.0298, 0.4691], ["H", "2i", 0.2409, 0.6176, 0.1943], ["H", "2i", 0.2796, 0.1714, 0.9362], ["H", "2i", 0.2832, 0.1835, 0.2598], ["H", "2i", 0.2283, 0.1161, 0.6316], ["H", "2i", 0.212, 0.5026, 0.5541], ["H", "2i", 0.3959, 0.8724, 0.229], ["H", "2i", 0.4566, 0.3194, 0.3557], ["H", "2i", 0.4239, 0.4377, 0.6338], ["H", "2i", 0.4617, 0.1331, 0.5524], ["W", "2i", 0.149, 0.7407, 0.9659], ["Si", "2i", 0.1706, 0.2629, 0.4853], ["C", "2i", 0.0684, 0.3179, 0.8814], ["C", "2i", 0.0637, 0.8976, 0.1449], ["C", "2i", 0.1235, 0.1935, 0.8978], ["C", "2i", 0.1298, 0.7697, 0.5523], ["C", "2i", 0.1525, 0.6958, 0.1714], ["C", "2i", 0.2342, 0.8296, 0.1898], ["C", "2i", 0.2882, 0.2777, 0.3312], ["C", "2i", 0.2849, 0.1228, 0.5397], ["C", "2i", 0.2499, 0.4248, 0.6021], ["C", "2i", 0.315, 0.8646, 0.8945], ["C", "2i", 0.3888, 0.6339, 0.9193], ["O", "2i", 0.4154, 0.9402, 0.8543], ["O", "2i", 0.4681, 0.43, 0.1043]], "relaxed_in": "r²SCAN+rVV10", "before_relaxation": {"source": "a measured one from the Crystallography Open Database", "space_group": "P-1", "cell": {"a": 6.393, "b": 10.655, "c": 10.877, "alpha": 100.63, "beta": 96.25, "gamma": 93.51}, "sites": [["N", "2i", 0.0208, 0.3277, 0.1878], ["N", "2i", 0.1497, 0.3698, 0.2779], ["H", "2i", 0.0936, 0.9722, 0.1336], ["H", "2i", 0.1485, 0.3926, 0.9085], ["H", "2i", 0.1624, 0.7705, 0.4499], ["H", "2i", 0.1638, 0.8228, 0.5945], ["H", "2i", 0.1667, 0.6753, 0.544], ["H", "2i", 0.2067, 0.4187, 0.6813], ["H", "2i", 0.2188, 0.0454, 0.4814], ["H", "2i", 0.2295, 0.6159, 0.1783], ["H", "2i", 0.2303, 0.174, 0.9364], ["H", "2i", 0.2473, 0.194, 0.2804], ["H", "2i", 0.2527, 0.1154, 0.6229], ["H", "2i", 0.2666, 0.4844, 0.5708], ["H", "2i", 0.3851, 0.8461, 0.2091], ["H", "2i", 0.4177, 0.3046, 0.3481], ["H", "2i", 0.4297, 0.4052, 0.6353], ["H", "2i", 0.4331, 0.1253, 0.5376], ["W", "2i", 0.1557, 0.7383, 0.9607], ["Si", "2i", 0.1768, 0.2639, 0.4938], ["C", "2i", 0.054, 0.3199, 0.8894], ["C", "2i", 0.082, 0.885, 0.1347], ["C", "2i", 0.1001, 0.1971, 0.9049], ["C", "2i", 0.1138, 0.7532, 0.526], ["C", "2i", 0.1583, 0.685, 0.1599], ["C", "2i", 0.2473, 0.8146, 0.1769], ["C", "2i", 0.2681, 0.2773, 0.3361], ["C", "2i", 0.2831, 0.1204, 0.5394], ["C", "2i", 0.2827, 0.4108, 0.6092], ["C", "2i", 0.3146, 0.8635, 0.8865], ["C", "2i", 0.3914, 0.6356, 0.9159], ["O", "2i", 0.4111, 0.9371, 0.8459], ["O", "2i", 0.4688, 0.4241, 0.1075]]}}, "values": {"formation_energy_eV_per_atom": -0.159, "energy_above_hull_meV_per_atom": 343, "cohesive_energy_eV_per_atom": 4.72, "band_gap_eV": 2.41, "gap_is_direct": false, "least_direct_gap_eV": 2.43, "density_g_per_cm3": 2.06, "volume_Å3_per_atom": 10.25, "magnetic_order": "none", "formation_energy_with_spin_orbit_eV_per_atom": -0.156, "band_gap_with_spin_orbit_eV": 2.4, "least_direct_gap_with_spin_orbit_eV": 2.42, "covalent_groups_of_non_metals_per_formula_unit": {"C4H11N2Si": 1, "C5H5": 1, "CO": 2}, "dimensions_of_bonding": 0, "is_polar": false, "nearest_neighbours_Å": {"H–C": 1.08, "C–O": 1.16, "N–N": 1.2, "N–W": 1.86, "Si–C": 1.86}, "neighbours": {"N1": "1 N at 1.20 Å and 1 W at 1.86 Å (N–N–W 173°)", "N2": "1 N at 1.20 Å and 1 C at 1.47 Å (N–N–C 118°)", "H1, H2, H3, H4, H5, H6, H7, H8, H9, H10, H11, H12, H13, H14, H15 and H16": "1 C at 1.08 to 1.09 Å", "W": "1 N at 1.86 Å and 7 C (2 at 1.95 to 1.96 and 5 at 2.34 to 2.38 Å)", "Si": "4 C (1 at 1.86, 2 at 1.87 and 1 at 1.91 Å) [SiC₄ tetrahedron, angles 105 to 113°]", "C1, C2, C3, C5 and C6": "1 H at 1.08 Å, 2 C at 1.42 to 1.43 Å (C–C–C 108°) and 1 W at 2.34 to 2.38 Å", "C4, C8 and C9": "3 H at 1.09 Å and 1 Si at 1.86 to 1.87 Å", "C7": "2 H at 1.09 Å (109° apart), 1 N at 1.47 Å and 1 Si at 1.91 Å (N–C–Si 109°)", "C10 and C11": "1 O at 1.16 to 1.17 Å and 1 W at 1.95 to 1.96 Å (O–C–W 178 to 179°)", "O1 and O2": "1 C at 1.16 to 1.17 Å"}, "lowest_mixture_of_other_formulas": [{"formula": "CH4", "space_group": "I-43m", "share_of_atoms": 0.53, "formation_energy_eV_per_atom": -0.258, "structure_is_from": "the Materials Project"}, {"formula": "C", "share_of_atoms": 0.227}, {"formula": "WN2H2", "space_group": "R3m", "share_of_atoms": 0.151, "formation_energy_eV_per_atom": -0.579, "structure_is_from": "our own calculations"}, {"formula": "SiO2", "space_group": "P3_221", "share_of_atoms": 0.091, "formation_energy_eV_per_atom": -3.055, "structure_is_from": "the Materials Project"}], "energy_above_that_mixture_meV_per_atom": 343}, "measured": ["Measured at 203 K: a = 6.393 Å, b = 10.655 Å, c = 10.877 Å, α = 100.63°, β = 96.25° and γ = 93.51° (Fortman et al., Organometallics, 2008; COD 4071721). The relaxed volume is 6.2% smaller. In the measured cell, the relaxed fractional coordinates put the farthest atom 0.73 Å from its measured place."], "notes_on_the_results": {"notes": ["Its volume ends 6% smaller than in the measured structure from which it began. The calculation leaves out thermal and zero-point expansion.", "The strongest bonds, judged by their lengths, form separate WSiC₁₁O₂N₂H₁₆ groups, and the shortest contact between those is H–H at 2.09 Å. Between atoms other than H it is N–O at 2.88 Å.", "Started from a learned potential's guess instead, DFT ends with 62 of the 66 atoms over 0.15 Å from the places that are given, by up to 1.42 Å for H, in a cell that is strained by up to 4%. That is 24 meV lower for all 66 atoms together, though on another k-mesh.", "The formation energy is relative to N₂ molecules, H₂ molecules, bcc W, diamond Si, graphite and O₂ molecules.", "No moments survive from a start with parallel spins.", "The band gap is indirect, from the zone-boundary point k = (0, 0.5, −0.5) to a point near k = (0.35, 0.22, −0.08). The least direct gap lies at the zone-boundary point k = (0, 0.5, 0). Here k is in the reciprocal axes of the conventional cell."]}, "run_times": {"relaxation_and_ground_state": ["The learned potential PET-MAD, first guess at the structure, which DFT may not use (66 atoms): 63 s on 4 vCPUs (AMD EPYC).", "r²SCAN+rVV10 single point, 3 runs (66 atoms): from 9 s (12 k-points) to 23 s (18 k-points, spin-polarised) on 16 vCPUs, summing to 44 s.", "r²SCAN+rVV10 relaxation, 6 runs (66 atoms): from 14 s (16 k-points, 2 steps) to 1.7 min (16 k-points, 11 steps) on 16 vCPUs, summing to 4.6 min.", "r²SCAN+rVV10 single point with band energies, 2 runs (66 atoms, 16 k-points): 11 s (bands at 44 k-points) and 21 s (bands at 75 k-points) on 16 vCPUs (AMD EPYC).", "r²SCAN+rVV10+SOC single point with band energies (66 atoms, 12 k-points, bands at 14 k-points): 38 s on 16 vCPUs (Intel Xeon).", "Together these used 1.8 vCPU-hours."]}}